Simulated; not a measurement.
{"formula": "Au3Se5", "space_group": "P1", "property": "plasma frequency and Fermi velocity", "method": {"name": "r²SCAN+rVV10", "program": "The DFT code and BoltzTraP2 26.3.1", "known_error": "In our tests on 28 metals, its plasma frequencies missed the measured ones by 13% in the median and were mostly too high, most of all in the magnets Fe and FeSn, at 1.7 and 2.6 times the measured."}, "notes": ["BoltzTraP2 interpolated the bands from 694 irreducible k-points. The sums over the Fermi surface are at 300 K, without spin–orbit coupling. The plasma frequency is Drude's, unscreened. All electrons are taken to have one mean free path λ, which isn't calculated. Correlations that make electrons heavier are left out."], "caution": "Some of these results are doubtful; see the notes after them.", "values": {"plasma_frequency_eV": 0.4, "rms_fermi_velocity_1e5_m_per_s": 1.76, "resistivity_times_mean_free_path_1e-16_ohm_m2": 591, "lowest_plasma_frequency_eV": 0.15, "highest_plasma_frequency_eV": 0.51, "resistivity_times_mean_free_path_along_best_axis_1e-16_ohm_m2": 384, "resistivity_times_mean_free_path_along_worst_axis_1e-16_ohm_m2": null}, "structure": {"cell": {"a": 6.465, "b": 7.498, "c": 9.003, "alpha": 77.94, "beta": 80.15, "gamma": 72.1}, "sites": [["Au", "1a", 0, 0, 0], ["Au", "1a", 0.005, 0.5016, 1.003], ["Au", "1a", 0.4512, 0.2067, 0.7273], ["Au", "1a", 0.7928, 0.3488, 0.7398], ["Au", "1a", 0.6776, 0.7802, 0.3184], ["Au", "1a", 0.9017, 0.881, 0.591], ["Se", "1a", 0.0872, 0.5322, 0.6009], ["Se", "1a", 0.0687, 0.5778, 0.3359], ["Se", "1a", 0.2714, 0.6919, -0.0412], ["Se", "1a", 0.2687, 0.1799, 0.9859], ["Se", "1a", 0.2309, -0.0077, 0.5903], ["Se", "1a", 0.3184, 0.0368, 0.3202], ["Se", "1a", 0.7242, 0.2278, 0.5062], ["Se", "1a", 0.585, 0.7344, 0.6033], ["Se", "1a", 0.7308, 0.8136, 0.0339], ["Se", "1a", 0.7328, 0.319, 0.0274]], "relaxed_in": "r²SCAN+rVV10", "starting_structure": "a calculated one from the Alexandria database"}, "ground_state": {"method": "r²SCAN+rVV10", "program": "dft", "energy_above_hull_meV_per_atom": 104, "magnetic_order": "none"}, "notes_on_the_results": {"notes": ["The plasma frequency is 0.51 eV at 6° from [110], 0.45 at 14° from [1−10] and 0.15 at 5° from the normal to the ab plane, with a root mean square of 0.40. On their own k-mesh, these sums have 0.051 states per eV and atom at the Fermi level.", "The resistivity times λ is 384 × 10⁻¹⁶ Ω m² at 11° from [110], 479 at 2° from [1−10] and 2600 at 5° from the normal to the ab plane, with a harmonic mean of 591. A product of over 999 isn't given as a value, since it is only rough, and the k-mesh's noise can make it far too low.", "A plasma frequency under 0.2 eV may be mostly the k-mesh's noise.", "In this method it has few carriers, whose number rests on a slight overlap of the bands, so these figures are only rough.", "The remaining notes are on the crystal's structure and ground state.", "The crystal's relaxation moved far from the starting structure.", "The ground state's bands, in r²SCAN+rVV10, touch or overlap only slightly, and that functional can close a real gap."]}, "run_times": {"this_property": ["r²SCAN+rVV10 single point with band energies, 5 runs (16 atoms, 120 k-points): from 81 s (bands at 320 k-points) to 5.2 min (bands at 282 k-points) on 16 vCPUs, summing to 11 min.", "BoltzTraP2, band interpolation and Boltzmann transport, 3 runs (16 atoms): from 2 s (4 bands, 106 irreducible k-points) to 4 s (5 bands, 694 irreducible k-points) on 4 vCPUs (AMD EPYC), summing to 8 s.", "Together these used 3.0 vCPU-hours."]}}